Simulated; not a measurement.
{"series": "TaBr* → Ta* + Br* on TaSi₂(10-12)", "what_changes": "the layer that covers the face", "about": "These values are gathered from the members' own records, and the series may have further members that aren't given here. A pair of members is compared in the methods that have both. The methods disagree on it if two put it in opposite orders, each by more than any stated margin, and it's otherwise too close to tell if one is within that margin. Signs are counted likewise. A percentage is null where the mean size is within the margin. Agreement between methods doesn't show that they're right.", "quantities": [{"quantity": "the top above the reactants, in eV", "methods_and_checks": ["Plane-wave PAW DFT. rev-vdW-DF2 made the structures and vibrations, from starts that learned potentials proposed, and r²SCAN+rVV10, optB88-vdW and RPBE are single points on those structures. optB88-vdW is close kin to rev-vdW-DF2, so their agreement shows little. RPBE has no dispersion, so it binds large fragments too weakly, to the slab and to each other. A star marks what is adsorbed. Energies are electronic, with no zero-point energy unless they say so. PET-MAD ran with D3 dispersion. A covered cell keeps its whole layer, and no barrier to getting through that is counted. Against 15 barriers of small molecules on Ru, Rh, Ir and NiAl, derived from measurements (three are those of functionals that match molecular beams, one of them RPBE), the mean absolute error was 0.41 eV (46% of the mean size) in rev-vdW-DF2, 0.50 (55%) in r²SCAN+rVV10, 0.35 (39%) in optB88-vdW and 0.16 (18%) in RPBE. On average rev-vdW-DF2 put the 7 from the gas 0.56 eV (77%) too low, the 5 splittings on the surface 0.29 eV (31%) too low and the 3 recombinations 0.28 eV (22%) too high. In rev-vdW-DF2, 29 differences between them of over 0.2 eV (0.87 on average) were 58% off, and 86% had the right sign. So rev-vdW-DF2 missed our pass mark (0.2 eV and 25%, with differences under 50% off and 85% right in sign). RPBE met it. Trends between faces are barely tested. No measured case had a halogen, a precursor or a large ligand, or was on Mo or a silicide. That check is of clean faces. Among spectators only two values were checked, water's binding among O on Ru and CO's barrier to burning among O on Rh (with 0.44 of a layer, against the measured 0.5), and the mean absolute error was 0.18 eV (20% of the mean size) in rev-vdW-DF2, 0.33 (37%) in r²SCAN+rVV10, 0.18 (21%) in optB88-vdW and 0.27 (30%) in RPBE. These are too few for a pass."], "members": [{"member": "none", "rev-vdW-DF2": 1.41, "r²SCAN+rVV10": 1.53, "optB88-vdW": 1.43, "RPBE": 1.61}, {"member": "Cl*, 6 in the cell, or 3.9 a nm²", "note": "On the lowest proposed path DFT couldn't converge this step's saddle, so the barrier is only an estimate, which may be too high or too low. Its own record lists doubts. ", "rev-vdW-DF2": 1.86, "r²SCAN+rVV10": 2.14, "optB88-vdW": 1.85, "RPBE": 2.28}, {"member": "Si*, 24 in the cell, or 15.7 a nm²", "note": "Its own record lists doubts. ", "r²SCAN+rVV10": 1.01, "optB88-vdW": 0.98, "RPBE": 0.79}]}]}